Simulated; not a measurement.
{"formula": "NaSrFeF6", "space_group": "P2_12_12_1", "property": "a calculation that gave no result", "of": {"calculation": "magnetocrystalline anisotropy", "settings": {"functional": "r2SCAN", "self-consistent": false}}, "method": {"name": "magnetocrystalline anisotropy, for the crystal as relaxed in r²SCAN+U (U = 2.5 eV on Fe)", "program": "dft"}, "notes": ["The remaining notes are on the crystal's structure and ground state.", "In our tests on five chlorides and bromides, the gap in r²SCAN with a U was up to 1.5 eV too narrow. We have tested no fluoride, whose gap may be several eV too narrow.", "r²SCAN+U can choose the wrong magnetic order, or give one to a crystal that really has none."], "caution": "The crystal's structure or ground state is in some doubt; see the notes after the results.", "structure": {"cell": {"a": 5.409, "b": 9.281, "c": 10.318}, "sites": [["Na", "4a", 0.0429, 0.1475, 0.0865], ["Sr", "4a", 0.005, 0.6863, 0.8206], ["Fe", "4a", 0.0424, 0.5016, 0.1249], ["F", "4a", 0.1415, 0.995, 0.5349], ["F", "4a", 0.1474, 0.8378, 0.3146], ["F", "4a", 0.2055, 0.1218, 0.2946], ["F", "4a", 0.2055, 0.6449, 0.5865], ["F", "4a", 0.2226, 0.6602, 0.0433], ["F", "4a", 0.2319, 0.5283, 0.2833]], "relaxed_in": "r²SCAN+U (U = 2.5 eV on Fe)", "starting_structure": "a measured one from the Crystallography Open Database"}, "ground_state": {"method": "r²SCAN+U", "program": "dft", "energy_above_hull_meV_per_atom": 1, "magnetic_order": "ferromagnetic", "kind_of_order_is_decided_in_this_method": false}, "notes_on_the_results": {"notes": ["The anisotropy is not settled, since the spins' response to spin–orbit coupling comes out unstable. An unstable response may be the method's fault, or the calculated collinear order may be no minimum.", "The remaining notes are on the crystal's structure and ground state.", "The magnetic order is undecided, since the lowest states are too close to rank with confidence.", "The gap depends on the order: in r²SCAN+U and on the same k-points, another state, with opposed spins and no net moment, has a gap that is 0.06 eV wider."]}, "run_times": {"this_calculation": ["r²SCAN single point with force-theorem magnetic anisotropy, stopped by an error, 3 runs (36 atoms, 45 k-points, spin-polarised): 2.6 to 3.8 min each on 16 vCPUs (AMD EPYC), summing to 9.5 min."]}}